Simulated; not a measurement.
{"formula": "Si2CN4", "space_group": "Aea2", "property": "a dopant's or impurity's charge states, levels and formation energy", "of": {"defect": "Ge on Si's site"}, "series": ["Guests on Si's site in Si2CN4 (Aea2)", "Ge on Si's site in different crystals"], "results": {"r²SCAN": {"method": {"name": "r²SCAN supercell at one k-point, searched from several starting structures in PBEsol, corrected for its size, and set against HSE06's band edges, with the energies of the states that are stable or nearly so from a larger supercell of 168 atoms", "program": "VASP 6.6.1 for the supercells and the alignment of the band edges, and our DFT code for the host's permittivities, gap in HSE06 and competing phases, with our own scripts for the search, the relaxations and the size correction", "known_error": "As it's run here, against 16 measured levels of s and p elements on a site (12 in Si or Ge), this method was 0.09 eV off on average, or 7% of the gap (34% at worst), where guessing mid-gap is 31% off. That passed our mark. It gave no value for 2 more. The tests of the method as it's run here weren't blind: the calculation, and our rules for which values count, were refined after results on those cases had been seen, though nothing was fitted to them. Formation energies were checked only for 8 interstitial 3d metals in Si, and were 0.43 eV (16%) from measured ones on average, and mostly too low.", "formation_energies": "They are VASP's, all lowered by 0.10 eV, which is our DFT code's difference from it on single points at a charge of 0, each with its own elements. That is because VASP's PAW files here are lighter."}, "values": {"host_band_gap_in_HSE06_eV": 5.77, "stable_charges": [0], "further_charges_may_be_stable": true, "transition_levels": [], "formation_energy_with_fermi_level_at_valence_band_top_eV": {"0": 0.28}, "formation_energy_with_fermi_level_in_mid_gap_eV": 0.28, "growth_for_these_energies": {"chemical_potentials_from_elements_at_0_K_eV": {"Ge": -0.4, "Si": -2.98}, "in_equilibrium_with": ["the phases into which the crystal would decompose, in its place", "solid GeSi₂N₄ (structure from our own calculations)", "solid Si₃N₄ from the Materials Project"]}}, "bader_charges": {"method": "Bader's partition of r²SCAN's density in our DFT code, on VASP's structures and spins, in units of e. They are usually much smaller than formal charges.", "by_the_cell's_charge": {"0": {"guest": 2.26, "atom_that_it_replaces": 3.25, "nearest_neighbours": [{"element": "N", "count": 4, "mean_charge": -2.0, "in_the_perfect_crystal": -2.26}]}, "−2": {"guest": 1.2, "atom_that_it_replaces": 3.25, "nearest_neighbours": [{"element": "N", "count": 3, "mean_charge": -2.24, "in_the_perfect_crystal": -2.41}]}}}, "second_code": {"method": "Our DFT code repeated the stable states in r²SCAN as single points on VASP's structures and spins, with its own PAW files and its own energies of the elements. It then searched each for a lower electronic state, with the spin free and the atoms held. The structures, the band edges, any change in a larger supercell and any hydrogen-like estimate are taken from the first calculation, so those aren't checked. For a localised carrier only the closed shell at its structure was repeated, since its energy is taken from that.", "formation_energy_from_the_elements_in_mid_gap": {"VASP_eV": 2.96, "dft_eV": 2.86, "difference_as_percent": -3.3}, "search_by_charge": {"0": "It found no state more than 0.05 eV lower.", "−2": "It found no state more than 0.05 eV lower."}}}, "HSE06": {"method": {"name": "HSE06 supercell at one k-point, with the atoms relaxed from where r²SCAN left them after a search in PBEsol, and corrected for its size, with r²SCAN's changes of energy in a larger supercell of 168 atoms", "program": "Our DFT code, after the semilocal runs in VASP 6.6.1, with our own scripts for the search, the relaxations and the size correction", "known_error": "As it's run here, against 18 measured levels of s and p elements on a site (13 in Si or Ge), this method was 0.08 eV off on average, or 9% of the gap (36% at worst), and mostly too high, where guessing mid-gap is 32% off. That passed our mark. The tests of the method as it's run here weren't blind: the calculation, and our rules for which values count, were refined after results on those cases had been seen, though nothing was fitted to them."}, "values": {"stable_charges": null, "transition_levels": null}}, "DD-RSH-CAM": {"method": {"name": "DD-RSH-CAM supercell at one k-point, with the atoms relaxed from where r²SCAN left them after a search in PBEsol, and corrected for its size, with r²SCAN's changes of energy in a larger supercell of 168 atoms", "program": "Our DFT code, after the semilocal runs in VASP 6.6.1, with our own scripts for the search, the relaxations and the size correction", "known_error": "As it's run here, against 16 measured levels of s and p elements on a site (13 in Si or Ge), this method was 0.10 eV off on average, or 10% of the gap (42% at worst), and mostly too high, where guessing mid-gap is 31% off. That passed our mark. It gave no value for 2 more. The tests of the method as it's run here weren't blind: the calculation, and our rules for which values count, were refined after results on those cases had been seen, though nothing was fitted to them."}, "values": {"host_band_gap_eV": 7.46, "stable_charges": null, "transition_levels": [{"charges": "+1/0", "above_valence_band_eV": null, "below_conduction_band_eV": null}, {"charges": "0/-2", "above_valence_band_eV": null, "below_conduction_band_eV": null}]}}}, "formation_energy_from_the_elements_in_mid_gap": {"about": "The guest comes from its element at 0 K, and any atom that it replaces returns to its own, so no compound limits their chemical potentials. The Fermi level is in the middle of HSE06's gap, and each method has its own lowest charge there. The elements have r²SCAN's structures and magnetic orders in each method, but for weak moments and moves worth under 0.05 eV, and any change that r²SCAN found in a larger supercell is added in each. Unless it's noted otherwise, the r²SCAN and rev-vdW-DF2 values are VASP's, shifted by our DFT code's difference from it on single points in r²SCAN. The HSE06 value comes from the same code and supercells as its levels, with no dispersion forces. The rev-vdW-DF2 value comes from single points in VASP on r²SCAN's structures and spins, at each charge within 0.5 eV of the lowest in r²SCAN. HSE06's and rev-vdW-DF2's formation energies haven't been checked against measurements.", "r²SCAN": {"program": "VASP, shifted towards our DFT code", "charge": 0, "energy_eV": 2.86}, "HSE06": {"no_value": "It isn't settled in this method."}, "rev-vdW-DF2": {"program": "VASP, shifted towards our DFT code", "charge": 0, "energy_eV": 2.83}, "agreement": {"on_the_sign": "they agree", "spread_eV": 0.03, "spread_as_percent_of_the_mean_size": 1}}, "explaining_quantities": {"about": "These are for the first supercell, and the charges that came out stable, except those whose energy is only an estimate. Each functional relaxes from the last one's structure, and stops once it's predicted to gain under 8 meV more (16 in r²SCAN, after its first step), so distances may be a few hundredths of an Å off its own minimum, or still the last one's. One k-point can split bonds that should be equal, by as much as 6% for a soft centre in a narrow gap, and so a splitting of that size doesn't show a real distortion. A guest's move off its site may be false too. Orbitals are Kohn–Sham ones at the supercell's one k-point, which misses the band edges, and count from that functional's own valence-band top with no correction for the cell's charge, so they aren't transition levels. The nearest atoms needn't all be bonded.", "host_band_edges_on_r²SCAN's_structure_with_the_mean_potentials_aligned": {"r²SCAN": {"valence_band_top_eV": 0.0}, "HSE06": {"valence_band_top_eV": -0.61, "conduction_band_bottom_eV": 5.17}}, "host_static_permittivity_in_r²SCAN_principal_values": [5.0, 5.1, 8.9], "r²SCAN": {"moments_and_shares": "within VASP's atomic spheres", "nearest_atoms_of_the_replaced_atom_Å": {"N": [1.69, 1.72, 1.73, 1.73]}, "by_charge": {"+1": {"is_settled": false, "nearest_atoms_Å": {"N": [1.81, 1.81, 1.81, 1.91]}, "guest_off_its_site_Å": 0.04, "largest_move_of_a_host_atom_Å": 0.36, "percent_of_the_trapped_carrier_on_the_guest": 1}, "0": {"no_atom_moved_in_this_functional": true, "nearest_atoms_Å": {"N": [1.82, 1.83, 1.84, 1.84]}, "guest_off_its_site_Å": 0.09, "largest_move_of_a_host_atom_Å": 0.41, "the_cell's_moment_μB": 0, "highest_filled_orbital": {"eV": -0.08, "percent_on_the_guest": 0}, "lowest_empty_orbital": {"eV": 4.89, "percent_on_the_guest": 20}}, "-2": {"is_settled": false, "nearest_atoms_Å": {"N": [2.01, 2.04, 2.05, 2.95]}, "guest_off_its_site_Å": 0.56, "largest_move_of_a_host_atom_Å": 2.08, "the_cell's_moment_μB": 0, "highest_filled_orbital": {"eV": 1.6, "percent_on_the_guest": 37}, "lowest_empty_orbital": {"eV": 5.08, "percent_on_the_guest": 1}}}}, "HSE06": {"moments_and_shares": "Hirshfeld's and Voronoi's, in our DFT code", "nearest_atoms_of_the_replaced_atom_Å": {"N": [1.69, 1.72, 1.73, 1.73]}, "by_charge": {"0": {"is_settled": false, "nearest_atoms_Å": {"N": [1.8, 1.82, 1.82, 1.83]}, "guest_off_its_site_Å": 0.07, "largest_move_of_a_host_atom_Å": 0.33, "the_cell's_moment_μB": 0, "highest_filled_orbital": {"eV": -0.1, "percent_on_the_guest": 0}, "lowest_empty_orbital": {"eV": 5.87, "percent_on_the_guest": 5}}, "-2": {"is_settled": false, "nearest_atoms_Å": {"N": [2.0, 2.03, 2.03, 2.96]}, "guest_off_its_site_Å": 0.54, "largest_move_of_a_host_atom_Å": 2.08, "the_cell's_moment_μB": 0, "highest_filled_orbital": {"eV": 1.8, "percent_on_the_guest": 38}, "lowest_empty_orbital": {"eV": 5.95, "percent_on_the_guest": 1}}}}, "DD-RSH-CAM": {"moments_and_shares": "Hirshfeld's and Voronoi's, in our DFT code", "nearest_atoms_of_the_replaced_atom_Å": {"N": [1.69, 1.72, 1.73, 1.73]}, "by_charge": {"+1": {"is_settled": false, "nearest_atoms_Å": {"N": [1.79, 1.79, 1.79, 1.91]}, "guest_off_its_site_Å": 0.09, "largest_move_of_a_host_atom_Å": 0.25, "the_cell's_moment_μB": 1, "moment_on_the_guest_μB": 0.01, "highest_filled_orbital": {"eV": -0.07, "percent_on_the_guest": 0}, "lowest_empty_orbital": {"eV": 2.15, "percent_on_the_guest": 1}}, "0": {"is_settled": false, "nearest_atoms_Å": {"N": [1.79, 1.8, 1.81, 1.81]}, "guest_off_its_site_Å": 0.04, "largest_move_of_a_host_atom_Å": 0.23, "the_cell's_moment_μB": 0, "highest_filled_orbital": {"eV": -0.1, "percent_on_the_guest": 0}, "lowest_empty_orbital": {"eV": 7.56, "percent_on_the_guest": 2}}, "-2": {"is_settled": false, "nearest_atoms_Å": {"N": [1.98, 2.02, 2.02], "Si": [3.04]}, "guest_off_its_site_Å": 0.46, "largest_move_of_a_host_atom_Å": 2.15, "the_cell's_moment_μB": 0, "highest_filled_orbital": {"eV": 2.1, "percent_on_the_guest": 42}, "lowest_empty_orbital": {"eV": 7.61, "percent_on_the_guest": 1}}}}}, "structure": {"host": {"relaxed_in": "r²SCAN", "relaxed_by": "our DFT code", "cell": {"a": 5.467, "b": 13.926, "c": 4.85}, "sites": [["Si", "8b", 0.097, 0.2023, 0], ["C", "4a", 0, 0, 0.0491], ["N", "8b", 0.0282, 0.0856, 0.0553], ["N", "8b", 0.1257, 0.228, 0.6543]], "starting_structure": "a calculated one from the Materials Project"}, "defect_in_r²SCAN": {"supercell_vectors_Å": [[10.935, 0.0, 0.0], [5.467, -6.963, -7.274], [5.467, 6.963, -7.274]], "the_16_nearest_atoms_from_the_guest_by_charge_Å": {"+1, not settled": [["N", 0.14, 0.21, -1.79], ["N", 1.62, 0.25, 0.77], ["N", -1.27, 1.04, 0.77], ["N", -0.46, -1.75, 0.6], ["Si", -1.05, 1.27, -2.46], ["Si", 1.7, -0.04, 2.46], ["C", -0.54, -2.93, 0.33], ["Si", -1.08, 1.33, 2.46], ["Si", 1.71, -0.08, -2.47], ["Si", 2.77, 1.28, -0.02], ["Si", -2.77, 1.33, -0.02], ["N", 0.15, 0.34, 3.15], ["N", -2.56, 0.93, -1.69], ["N", 2.89, 0.92, -1.69], ["N", 2.12, -1.69, -2.18], ["N", -0.59, 2.85, -2.12]], "0": [["N", -0.6, -1.63, 0.54], ["N", 0.19, 0.32, -1.8], ["N", 1.65, 0.33, 0.75], ["N", -1.2, 1.18, 0.75], ["C", -0.55, -2.82, 0.3], ["Si", 1.74, 0.06, 2.44], ["Si", -1.01, 1.37, -2.47], ["Si", -1.03, 1.43, 2.44], ["Si", 1.74, 0.03, -2.48], ["Si", -2.72, 1.42, -0.03], ["Si", 2.79, 1.36, -0.02], ["N", 0.2, 0.44, 3.14], ["N", -2.52, 1.02, -1.7], ["N", 2.15, -1.59, -2.18], ["N", 2.94, 1.01, -1.71], ["N", -0.58, 2.97, -2.14]], "-2, not settled": [["N", 0.33, 0.96, -1.73], ["N", -1.09, 1.53, 0.8], ["N", 1.72, 0.77, 0.81], ["N", -0.4, -1.92, 2.21], ["C", -0.45, -2.7, 1.32], ["Si", 1.8, 0.54, -2.41], ["Si", 1.84, 0.51, 2.48], ["Si", -2.56, 1.85, 0.06], ["Si", -0.9, 1.89, -2.38], ["Si", -0.91, 1.82, 2.45], ["N", 2.13, -1.11, -2.12], ["N", -2.42, 1.52, -1.63], ["Si", 2.83, 1.78, 0.05], ["N", 0.34, 0.91, 3.24], ["N", -0.49, -3.45, 0.29], ["N", 3.05, 1.46, -1.64]]}}}, "notes": {"on all the methods": ["Charges from +2 to −2 were calculated, in a supercell of 84 atoms whose images lie 10.9 Å apart. There, at one mean-value k-point, away from Γ, VASP relaxed 70 defect structures with PBEsol, and then, with r²SCAN, the best at each charge that the defect held. A relaxation stops, often at its first step in the second functional, once it is predicted to gain under 4 meV more in the first or 8 meV in the second (16 after its first step), and that gain is counted. One that runs out of steps may have up to 50 meV left. The size correction (after Kumagai and Oba) uses a static permittivity of 5.0 to 8.9 by axis. Of the structures in PBEsol, 36 began from random distortions, at charges of 0, −1 and −2. Where PBEsol left other forms near the best there, the lowest few were relaxed in r²SCAN too. Last, two in PBEsol began from the best structure of a nearby charge. That stage found no clearly lower state that is counted. Since the first supercell's size can decide between close structures, two more of them, at a charge of −2, were relaxed in r²SCAN in a larger one too. No clearly lower state came of that.", "An electron that might trap itself beside it wasn't sought.", "Every value leaves out spin–orbit coupling, which in r²SCAN hardly changes the host's gap.", "The host was relaxed with its symmetry kept. On a coarser k-mesh that both codes took, VASP's gap with the supercell's PAW files differs from our DFT code's in HSE06 by +0.001 eV (+0.0%), and in DD-RSH-CAM by +0.026 eV (+0.4%).", "DD-RSH-CAM's share of exact exchange comes from the electronic permittivity in r²SCAN, and wasn't made self-consistent. Fitted to the screening in the random-phase approximation on r²SCAN's bands, its inverse range is 1.31 Å⁻¹.", "The search can still miss a lower structure. In 91 settled defects of a random sample, twelve further random starting structures at each charge that they held lowered the least energy at some Fermi level by over 0.1 eV in 11, in r²SCAN's first supercell. The median of those falls was 0.4 eV (17% of the gap), and the largest 1.9 eV. Counting unstable charges too, 27 of 424 states fell by over 0.1 eV. This record's values include no such further random structures.", "To scale any error here, 0.1 eV is 1.7% of this crystal's gap in HSE06. The tests and other runs of ours that the methods' notes cite mostly used earlier builds of the programs."], "on r²SCAN": ["Unless it is said below, a deep level stays put while those edges move, so its depth changes by that edge's shift.", "With r²SCAN, VASP also relaxed the states that are stable or nearly so in a larger supercell, of 168 atoms whose images lie 13.9 Å apart, and corrected them likewise. That changed their energies by +0.03 eV at +1 with the hole trapped, +0.02 eV at 0, +0.05 eV at −1 and +0.13 eV at −2. The results include those changes, while the structures and the relaxation that follows a capture are the first cell's. Any other charge takes the change of the nearest one that was repeated without a trapped carrier. Counting from the valence-band top, the first cell alone gave (+1/0) at 0.34 eV; (0/−2) at 4.22 eV. Not all of that is settled.", "At a charge of 0, it has 4 N at 1.83 Å, where Si had 4 N at 1.69 to 1.73 Å. At a charge of −2, it has 3 N at 2.01 to 2.05 Å, where Si had 4 N at 1.69 to 1.73 Å (of which 1 N is now 2.95 Å away), and lies 0.6 Å off the site, and one N atom has moved 2.1 Å away from the defect's site. At a charge of +1 the defect has the localised hole. 39% of its orbital is on one N, with 44% in all on two more N nearby. The first N's bond to C, of 1.20 Å, hardly changes, and its bond to Si, of 1.69 Å, lengthens by 0.06 Å. The angle between those two bonds opens from 162° to 172°.", "By these energies the crystal can't form from N₂ at 1000 K and 1 bar (−1.03 eV for N), so, of the growths that its competing phases allow, the one that needs the least of that gas is taken, whether or not it is the best. These energies put the crystal 82 meV per atom above its competing phases of other formulas, so it is taken as level with them, which narrows the chemical potentials' range or fixes them.", "The following capture's numbers are only for information, and aren't settled, since the energy of one of its two charges isn't. At a charge of −2 the defect can capture a hole from the valence-band top, which frees 3.89 eV. The atoms then move, by 4.5 amu^½ Å in mass-weighted distance, and give 1.42 eV to phonons, so the emission peaks at 2.47 eV. Of that relaxation, 0.23 eV is the correction for the cell's size, mostly for the ions' polarisation beyond it. The motion and its forces are only those within the cell. By the forces that set off that motion, the phonons' mean energy is 60 meV, and so the Huang–Rhys factor is 24. That makes the band 0.69 eV wide at half its height in the cold, and 0.76 eV at 300 K. The two states' parabolas cross 1.1 eV up, which is the classical barrier to capture without light. Any error in HSE06's gap passes into these energies. This capture is at the level (−1/−2), 3.89 eV above the valence-band top and 1.88 eV below the conduction-band bottom. That isn't among the levels above, since the state at a charge of −1 misses being stable by 0.39 eV where it comes nearest. In that state, with one unpaired electron and 63% of the atoms' spin on one Ge and one N, it has 4 N at 1.92 to 2.08 Å, where Si had 4 N at 1.69 to 1.73 Å, and lies 0.4 Å off the site, and one N atom has moved 1.1 Å away from the defect's site.", "At a charge of −2, but for the move of the conduction-band bottom to HSE06's, electrons are bound hardly more deeply than in the perfect crystal, if at all, and may lie on the host. So that charge isn't counted. A hole traps itself beside it by 0.33 eV, and in the perfect crystal by 0.30 eV, so the defect hardly binds it, and the energy and levels at a charge of +1 aren't counted. Whether a charge more negative than 0 is stable isn't known, since that turns on an energy that this method can't give.", "These numbers aren't settled, and are only for information. A localised carrier's energy is from an orbital of the distorted cell without it, and moves with its band edge from r²SCAN to HSE06. Counted from the valence-band top, the runs put the level (+1/0) at 0.33 eV and the level (0/−2) at 4.28 eV.", "No growth is in equilibrium with so unstable a crystal. ", "HSE06 often makes so wide a gap too narrow, by a few tenths of an eV or, in the widest, by over 2 eV, so levels may lie further from one edge or both than is given, and one just inside the true gap may be missed. The edges' error also passes into the formation energies of charged states, and of those with a shallow or localised carrier.", "The chemical potentials rest on energies at 0 K in r²SCAN, by our DFT code, of the elements, the host and any competing phases, each relaxed within its symmetry and searched for lower magnetic states in small cells. Those phases were picked from lists of known and predicted crystals by earlier calculations and learned potentials' estimates, so one may have been missed. Unmeasured cells that seem to be only the host with a little of the guest weren't counted.", "The formation energy depends only on the difference between the two chemical potentials, and other pairs may give the same.", "The potentials depend on a compound of which our lists have no measured structure. If it isn't really so stable, the defect would usually cost less.", "Only the nearest neighbours are listed, so longer bonds may be left out."], "on HSE06": ["Our DFT code then relaxed the perfect cell and five of the defect's structures in HSE06, on the same lattice. The perfect cell's atoms moved by up to 0.01 Å, which gained 0.07 eV, and the defect's structures were given the same moves beforehand. The valence-band top and the gap of 5.78 eV are HSE06's by our DFT code for the crystal's own cell, whose atoms were relaxed likewise, but on a k-mesh and with its symmetry kept. That widened the gap by 0.01 eV.", "At each structure's end our DFT code searched for a lower electronic state, with the net spin free. The atoms were held in that search, so it can miss a state that is lower only once they have moved. For the states that count it found none more than 0.03 eV lower.", "With r²SCAN, VASP also relaxed the states that are stable or nearly so in a larger supercell, of 168 atoms whose images lie 13.9 Å apart, and corrected them likewise. That changed their energies by +0.03 eV at +1, +0.02 eV at 0, +0.05 eV at −1 and +0.13 eV at −2. HSE06 wasn't run in that cell, and its energies at those charges are given the same changes. Any other charge takes the change of the nearest one that was repeated without a trapped carrier. Where its own hole is spread and not trapped, that state takes the change of the one without it.", "Its levels in HSE06 aren't settled, since the study in r²SCAN, with self-interaction taken out, traps a hole on it, and the hybrid binds it less than that study does, and by under 0.6 eV if at all, starting from a structure from that study.", "Counting from the valence-band top, the study from r²SCAN's energies, in HSE06's gap of 5.77 eV on r²SCAN's structure, has (+1/0) at 0.33 eV; (0/−2) at 4.28 eV. That study's energy at a charge of +1 isn't plain r²SCAN's, whose self-interaction tends to spread a carrier. The trapped hole's energy is taken from its orbital, as calculated in the same structure without that carrier. Not all of that study's levels are settled.", "These further numbers aren't settled. A state at a charge of +1 isn't counted, since some of the charge is in a band. If it is counted, then by HSE06's own states, at +2, +1, 0, −1 and −2, (+1/0) lies 0.15 eV inside the valence band, and (0/−2) lies 1.38 eV below the conduction-band bottom. The energy of so spread a hole depends on the cell. At its one k-point, the perfect crystal's highest filled level lies 0.08 eV below the valence-band top, and the hole gains up to 0.12 eV by exchange with itself."], "on DD-RSH-CAM": ["Our DFT code then relaxed the perfect cell and five of the defect's structures in DD-RSH-CAM, on the same lattice. The perfect cell's atoms moved by up to 0.05 Å, which gained 0.36 eV, and the defect's structures were given the same moves beforehand. The valence-band top and the gap of 7.46 eV are DD-RSH-CAM's by our DFT code for the crystal's own cell, whose atoms were relaxed likewise, but on a k-mesh and with its symmetry kept. That widened the gap by 0.04 eV. DD-RSH-CAM's share of exact exchange falls from 100% at short range to 30% at long range, which is the inverse of the crystal's electronic permittivity, and is half way between at 0.4 Å.", "The study in r²SCAN has these doubts. At a charge of −2, but for the move of the conduction-band bottom to HSE06's, electrons are bound hardly more deeply than in the perfect crystal, if at all, and may lie on the host. So that charge isn't counted. A hole traps itself beside it by 0.33 eV, and in the perfect crystal by 0.30 eV, so the defect hardly binds it, and the energy and levels at a charge of +1 aren't counted. Whether a charge more negative than 0 is stable isn't known, since that turns on an energy that this method can't give. The hybrid started only from its structures, so a level beside a charge of +1 and −2 isn't settled here either.", "At each structure's end our DFT code searched for a lower electronic state, with the net spin free. The atoms were held in that search, so it can miss a state that is lower only once they have moved. For the states that count it found none more than 0.03 eV lower.", "With r²SCAN, VASP also relaxed the states that are stable or nearly so in a larger supercell, of 168 atoms whose images lie 13.9 Å apart, and corrected them likewise. That changed their energies by +0.03 eV at +1, +0.02 eV at 0, +0.05 eV at −1 and +0.13 eV at −2. DD-RSH-CAM wasn't run in that cell, and its energies at those charges are given the same changes. Any other charge takes the change of the nearest one that was repeated without a trapped carrier. Where its own hole is spread and not trapped, that state takes the change of the one without it.", "As the Fermi level rises through the gap, the defect's charge seems to go from +1 to 0, then −2. (+1/0) isn't settled, and came out 0.57 eV above the valence-band top and 6.89 eV below the conduction-band bottom. (0/−2) isn't settled, and came out 5.56 eV above the valence-band top and 1.90 eV below the conduction-band bottom. It takes more than one electron at once (negative U), and there the charge −1 lies 0.57 eV higher.", "Counting from the valence-band top, the study from r²SCAN's energies, in HSE06's gap of 5.8 eV, has (+1/0) at 0.33 eV; (0/−2) at 4.28 eV. That puts (+1/0) 5.45 eV and (0/−2) 1.50 eV below HSE06's conduction-band bottom. That study's energy at a charge of +1 isn't plain r²SCAN's, whose self-interaction tends to spread a carrier. The trapped hole's energy is taken from its orbital, as calculated in the same structure without that carrier. Not all of that study's levels are settled.", "At a charge of 0, it has 4 N at 1.79 to 1.81 Å, where Si had 4 N at 1.69 to 1.73 Å. At a charge of +1, with one unpaired electron and 80% of the atoms' spin on two N, it has 4 N at 1.79 to 1.91 Å, where Si had 4 N at 1.69 to 1.73 Å. At a charge of −2, it has 3 N at 1.98 to 2.02 Å, where Si had 4 N at 1.69 to 1.73 Å (of which 1 N is now 3.07 Å away), and lies 0.5 Å off the site, and one N atom has moved 2.1 Å away from the defect's site.", "The defect's own relaxation in DD-RSH-CAM gained 0.25 eV at +2, 0.10 eV at +1, 0.10 eV at 0, 0.08 eV at −1 and 0.12 eV at −2. With self-interaction taken out, the study in r²SCAN traps a hole 0.33 eV from the valence-band top, at a charge of +1. Methods can differ by half an eV or more on such a carrier, even on one structure.", "The following capture's numbers are only for information, and aren't settled, since its level isn't. At a charge of +1 the defect can capture an electron from the conduction-band bottom, which frees 6.89 eV. The atoms then move, by 1.5 amu^½ Å in mass-weighted distance, and give 0.77 eV to phonons, so the emission peaks at 6.12 eV. Of that relaxation, 0.22 eV is the correction for the cell's size, mostly for the ions' polarisation beyond it. The motion and its forces are only those within the cell. By the forces that set off that motion, the phonons' mean energy is 80 meV, and so the Huang–Rhys factor is 9.7. That makes the band 0.59 eV wide at half its height in the cold, and 0.61 eV at 300 K. The two states' parabolas cross 12.1 eV up, which is the classical barrier to capture without light. Any error in DD-RSH-CAM's gap passes into these energies.", "The search can miss holes that are trapped on separate anions, and the hybrid was given a further start for them only where its notes say so, on one choice of atoms. So a state with several holes may lie lower than any here, by some tenths of an eV or more, which would move or add levels on the valence band's side.", "Only the nearest neighbours are listed, so longer bonds may be left out."]}, "run_times": ["HSE06 single point, with a search for lower states, in our DFT code (84 atoms): 262 s on 8 vCPUs (AMD EPYC).", "HSE06 relaxation, with a search for lower states, in our DFT code, 6 runs (84 atoms): 236 to 3,300 s each on 8 vCPUs (AMD EPYC, Intel Xeon).", "HSE06 band edges of the host in our DFT code (14 atoms): 15 s on 16 vCPUs (AMD EPYC).", "HSE06 relaxation of the host's own cell in our DFT code (14 atoms): 46 s on 8 vCPUs (Intel Xeon).", "HSE06 band edges of the host in our DFT code (14 atoms): 40 s on 8 vCPUs (AMD EPYC).", "DD-RSH-CAM single point, with a search for lower states, in our DFT code, 2 runs (84 atoms): 217 to 283 s each on 8 vCPUs (AMD EPYC, Intel Xeon).", "DD-RSH-CAM relaxation, with a search for lower states, in our DFT code, 7 runs (84 atoms): 471 to 5,447 s each on 8 vCPUs (AMD EPYC, Intel Xeon).", "DD-RSH-CAM band edges of the host in our DFT code (14 atoms): 22 s on 16 vCPUs (AMD EPYC).", "DD-RSH-CAM relaxation of the host's own cell in our DFT code (14 atoms): 86 s on 8 vCPUs (AMD EPYC).", "DD-RSH-CAM band edges of the host in our DFT code (14 atoms): 120 s on 8 vCPUs (Intel Xeon).", "r²SCAN single point, with a search for lower states, in our DFT code, 4 runs (84 atoms): 35 to 56 s each on 8 vCPUs (AMD EPYC).", "r²SCAN single point of a reference in our DFT code, 2 runs (2 atoms): 3 s each on 8 vCPUs (AMD EPYC).", "G₀W₀ of the host in our DFT code (14 atoms): 20 s on 16 vCPUs (Intel Xeon).", "G₀W₀ of a doped supercell in our DFT code, 2 runs (84 atoms): 63 s each on 16 vCPUs (AMD EPYC)."]}